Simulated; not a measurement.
{"formula": "Mg3CdTe4", "space_group": "P-4m2", "property": "point defect", "of": {"defect": "interstitial H"}, "method": {"name": "r²SCAN+rVV10 supercell at one k-point, searched from several starting structures in PBEsol, corrected for its size, and set against HSE06's band edges", "program": "VASP 6.6.1, with our DFT code for the band edges and the permittivity, and pydefect 0.10.1 for the correction", "known_error": "Hydrogen's levels were 0.07 eV from measured ones on average in eight semiconductors; formation energies were 0.5 eV off for Schottky and Frenkel pairs, nearly all in halides, and a like calculation of neutral oxygen vacancies was 0.8 eV off."}, "notes": ["Charges from +1 to −1 were calculated, in a supercell of 48 atoms whose images lie 10.2 Å apart. There, at one mean-value k-point, away from Γ, VASP relaxed twelve defect structures with PBEsol, and then, with r²SCAN+rVV10, the best at each charge that the defect held. A relaxation stops, often at its first step in the second functional, once it is predicted to gain under 4 meV more in the first or 8 meV in the second, and that gain is counted. One that runs out of steps may have up to 50 meV left. The size correction (after Kumagai and Oba) uses a static permittivity of 7.8 to 7.9 by axis.", "H₂ is taken as no richer than at 1000 K and 1 bar, and all else is at 0 K.", "Only its likeliest places were calculated, so a lower one may have been missed. Only the nearest neighbours are listed, so longer bonds may be left out. HSE06 often makes so wide a gap too narrow, by a few tenths of an eV or, in the widest, by over 2 eV, so levels may lie further from one edge or both than is given, and one just inside the true gap may be missed. The edges' error also passes into the formation energies of charged states, and of those with a shallow or localised carrier.", "The remaining notes are on the crystal's structure and ground state.", "The gap in r²SCAN+rVV10 is typically 20 to 30% too narrow, by our tests.", "With spin–orbit coupling a gap in r²SCAN+rVV10 is usually too narrow, so it needn't be nearer the real one than the gap without."], "structure": {"cell": {"a": 4.571, "c": 12.894}, "sites": [["Mg", "1a", 0, 0, 0], ["Mg", "2f", 0.5, 0.5, 0.2484], ["Cd", "1d", 0, 0, 0.5], ["Te", "2g", 0, 0.5, 0.1243], ["Te", "2g", 0, 0.5, 0.6285]], "relaxed_in": "r²SCAN+rVV10", "starting_structure": "a calculated one, made by putting other elements into a structure from the Materials Project or the Crystallography Open Database and relaxing it with the learned potential PET-OMat"}, "values": {"host_band_gap_eV": 2.77, "stable_charges": [1, -1], "transition_levels": [{"charges": "+1/-1", "above_valence_band_eV": 1.29, "below_conduction_band_eV": 1.48}], "formation_energy_with_fermi_level_at_valence_band_top_eV": {"+1": 0.8, "0": 2.77, "-1": 3.39}, "formation_energy_with_fermi_level_in_mid_gap_eV": 2.0, "growth_for_these_energies": {"favours_the_defect": "most", "chemical_potentials_from_elements_at_0_K_eV": {"H": -0.71}, "in_equilibrium_with": ["H₂ gas at 1000 K and 1 bar"]}}, "ground_state": {"method": "r²SCAN+rVV10", "program": "our DFT code", "energy_above_hull_meV_per_atom": 2, "magnetic_order": "none"}, "notes_on_the_results": {"notes": ["Aligned by the mean electrostatic potential, HSE06's valence-band top lies 0.27 eV below r²SCAN+rVV10's, and its conduction-band bottom 0.06 eV above r²SCAN+rVV10's, whose gap is 2.44 eV with the supercell's settings. These values leave out spin–orbit coupling, which narrows the ground state's gap by 0.25 eV. Unless it is said below, a deep level stays put while those edges move, so its depth changes by that edge's shift.", "The level (+1/−1) takes more than one electron at once (negative U), and there the charge 0 lies 0.67 eV higher.", "At a charge of +1, it has 1 Te at 1.69 Å. At a charge of −1, it has 4 Mg at 2.07 to 2.37 Å."]}, "run_times": {"this_property": ["Our DFT code, r²SCAN single point, 2 runs (8 atoms): 7 s (32 k-points) and 13 s (128 k-points) on 4 vCPUs (Intel Xeon).", "Our DFT code, r²SCAN single point with band energies, 3 runs (8 atoms): from 9 s (32 k-points, bands at 3 k-points) to 15 s (147 k-points, bands at 4 k-points) on 4 vCPUs, summing to 38 s.", "Our DFT code, HSE06 single point with band energies (8 atoms, 36 k-points, bands at 2 k-points): 54 s on 16 vCPUs (AMD EPYC).", "Our DFT code, r²SCAN DFPT Γ-point phonons, permittivity and Born charges with their ground state (8 atoms, 72 k-points, further k-points of its own for the field's response): 49 s on 16 vCPUs (AMD EPYC).", "pydefect, finite-size charge corrections, 18 runs: 2 to 4 s each on 4 vCPUs, summing to 40 s.", "Its runs, timed or not, include those on the perfect crystal, and any on an element, but not those behind its hull of competing phases."]}}